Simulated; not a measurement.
{"material": "amorphous SiO₂/largely crystalline HfO₂ with an oxide layer of 75% Lu and 25% Pm", "family": "dipole layers between amorphous silica and largely crystalline hafnia", "design": {"dopant": "Pm", "codopant": "Lu", "share": 75}, "added_cations_1e14_per_cm2": {"Lu": 5.44, "Pm": 1.81}, "method": "Learned potentials made this structure. NEP89 quenched the two films, and PET-MAD relaxed them, and then, with every mass set to 25 u, melted the middle of the stack at 5000 K, held it at 3200 K for 4.5 ps, cooled it to 1400 K in 9 ps and then to 100 K, and relaxed it. r²SCAN in our DFT code at 500 eV (PAW, Γ point, dipole correction) then relaxed it for up to 12 steps, towards 0.12 eV/Å. Atoms tagged 0 stayed where the potentials put them, and those tagged 2 moved as one body. The undoped stacks' and crystalline oxides' values were calculated beforehand in our DFT code, with the same PAW files. A threshold shift is the vacuum step of a blank, which is the same stack with a layer of HfO₂, less this stack's. The learned potential is poor for open 4f shells, so it melted La in place of Pm, and only the DFT relaxation tells the two apart. There Pm is trivalent, with its 4f electrons held in the core, so their levels are left out of the gap.", "check_against_measurements": "This method missed its check: for six elements, differences between mean shifts were 0.32 V off, where 0.25 was allowed and predicting no change gives 0.44. That supports a large change's direction, and not its size. The other quantities are unchecked. No measured shift was compared for Lu. No measured shift was compared for Pm.", "limits": "There is no silicon channel, gate metal or fixed charge, and the layer was put at the interface by hand. The potentials have no explicit long-range electrostatics. PET-MAD's energies favour large dipoles more than r²SCAN's do, so it probably exaggerates differences between layers. The slab's free faces can set its gap. The melt's height is fixed by an assumed volume for each oxide, which the added thickness mostly repeats.", "note": "This is one small glass. Its step scatters from glass to glass by 0.6 to 1.2 V, depending on the layer, so only the mean of many is a prediction. A state's shares are as our DFT code divides it among the atoms, and another division would give other shares.", "caution": "Some of these results are doubtful; see the notes after them.", "zero_of_the_shifts": "The blank only adds HfO₂ to HfO₂, which should shift nothing, yet its vacuum step lies 0.26 ± 0.05 V from that of the stack with no layer, for an unknown cause. So the zero of these shifts is unsure by about that much, and those from the blank were mostly more negative than the measured ones.", "threshold_shift_of_all_cells_V": {"mean": -0.288, "standard_error": 0.068, "cells": 128, "mean_from_the_stack_with_no_layer": -0.024}, "r2SCAN": {"vacuum_step_hafnia_less_silica_eV": -1.907, "slab_gap_eV": 3.291, "highest_filled_state_shares": {"Si": 0.02, "O": 0.83, "Hf": 0.0, "Pm": 0.0, "Lu": 0.15}, "lowest_empty_state_shares": {"Si": 0.0, "O": 0.41, "Hf": 0.58, "Pm": 0.0, "Lu": 0.0}, "threshold_shift_V": 0.434, "largest_force_left_eV_per_angstrom": 0.1, "dopants": {"Lu": {"effective_coordination_number": 4.62, "oxygen_bond_angstrom": 2.147, "share_of_its_oxygens_on_Si": 0.3, "share_of_its_oxygens_on_Hf": 0.61}, "Pm": {"effective_coordination_number": 5.12, "oxygen_bond_angstrom": 2.362, "share_of_its_oxygens_on_Si": 0.3, "share_of_its_oxygens_on_Hf": 0.7}}, "Si_O_Si_bridges": 43, "oxygens_on_one_Si": 10, "O_O_bonds": 0}, "structure_from_the_learned_potentials": {"cell_angstrom": [10.5, 10.5, 29.0], "elements": "Si Si O O O O O Si O O Si O O O Si O O O Si O O Si Si O O O O Si O O O O Si O Si O Si O Si O O O O O Si O Si Si Si O O Si Si O O O O O O Si O O O O O Si O Si Si O Si O O O O Hf O Hf Hf Hf O O O O O O Hf Hf Hf O O O Hf Hf Hf O O O O O Hf O O O O Hf Hf O O Hf O Hf O O O Hf Hf O O O Hf Hf O O Hf O Hf Hf O Hf O Hf O O O O O O O O O O O O Pm O O O Lu O Lu O Pm O Lu Lu O O O O Lu Lu O O", "tags": "00011101010000001100100100011011000111101101111110000000010110110001011022212212211211211212211211212222111122221212121212111122212211111111222211111111111111111111", "positions_angstrom": [[7.484, 8.54, 6.084], [7.099, 0.85, 6.072], [1.597, 6.34, 5.742], [5.53, 10.235, 11.79], [7.807, 5.897, 12.028], [8.166, 9.455, 11.457], [4.735, 9.194, 8.75], [1.474, 7.839, 10.889], [6.748, 2.186, 5.206], [10.338, 0.18, 11.977], [2.865, 2.581, 6.209], [6.34, 3.605, 7.317], [8.898, 7.745, 6.131], [1.711, 3.65, 5.772], [1.023, 4.974, 6.383], [5.766, 0.5, 6.972], [3.125, 4.34, 12.702], [6.298, 7.755, 10.818], [5.43, 6.338, 5.848], [4.28, 2.982, 5.569], [5.471, 3.591, 15.148], [6.027, 9.98, 8.223], [9.657, 0.68, 7.903], [9.388, 2.7, 11.057], [5.428, 6.012, 7.463], [2.886, 7.628, 7.698], [1.308, 4.886, 7.985], [4.318, 4.08, 11.662], [1.468, 6.372, 10.209], [9.919, 5.189, 6.191], [6.7, 10.401, 9.614], [10.224, 5.371, 12.937], [6.574, 5.019, 8.099], [10.076, 2.051, 8.697], [5.82, 3.424, 5.776], [1.51, 2.835, 10.066], [6.663, 9.374, 10.897], [1.796, 6.551, 14.7], [1.597, 7.998, 13.977], [6.456, 7.503, 5.418], [3.75, 1.31, 10.15], [10.024, 4.658, 9.657], [7.07, 8.876, 7.632], [1.975, 7.747, 12.409], [6.518, 6.106, 11.074], [6.567, 5.199, 9.704], [8.635, 5.254, 13.297], [4.512, 1.142, 11.598], [9.661, 9.784, 10.823], [3.097, 2.569, 7.808], [2.08, 8.963, 5.612], [1.762, 10.338, 6.443], [2.645, 7.499, 6.094], [8.332, 1.097, 7.092], [2.472, 10.2, 7.886], [7.482, 9.965, 5.272], [10.321, 6.966, 8.142], [2.559, 8.752, 10.1], [4.007, 6.961, 5.404], [0.514, 5.778, 9.064], [1.031, 2.697, 13.333], [2.395, 1.121, 5.688], [9.528, 10.183, 9.215], [3.848, 3.907, 10.088], [0.201, 0.15, 6.772], [9.241, 6.435, 7.021], [7.943, 5.784, 7.712], [10.379, 3.064, 9.892], [3.154, 8.936, 8.62], [10.474, 8.379, 10.775], [3.004, 2.653, 9.458], [5.884, 4.93, 5.12], [5.559, 4.203, 21.864], [5.562, 7.704, 21.857], [8.087, 0.71, 22.058], [8.173, 8.799, 18.434], [8.084, 7.708, 22.055], [4.303, 0.703, 23.441], [0.101, 0.732, 19.689], [9.552, 4.206, 23.453], [2.833, 7.7, 22.048], [0.746, 1.181, 17.956], [6.242, 8.255, 17.853], [0.312, 0.716, 21.86], [1.623, 2.32, 20.248], [1.27, 5.803, 20.16], [4.304, 4.202, 23.446], [1.394, 4.65, 13.702], [0.435, 2.58, 16.5], [5.593, 2.456, 23.821], [1.01, 4.103, 17.983], [0.308, 4.204, 21.87], [9.553, 7.707, 23.442], [5.543, 10.371, 17.504], [0.417, 3.868, 19.802], [3.153, 2.449, 23.876], [1.462, 7.313, 17.891], [1.786, 9.829, 20.118], [0.344, 9.458, 23.804], [3.976, 3.634, 18.731], [1.721, 9.454, 22.337], [0.31, 7.702, 21.859], [2.837, 0.707, 22.05], [3.154, 9.452, 23.862], [9.34, 7.022, 18.675], [3.41, 0.506, 19.824], [5.593, 4.411, 19.67], [7.094, 9.043, 20.227], [8.403, 5.962, 23.874], [9.556, 0.708, 23.444], [5.563, 0.714, 21.862], [1.717, 2.454, 22.35], [0.453, 4.348, 15.47], [5.592, 9.455, 23.808], [0.121, 0.989, 15.18], [6.969, 5.956, 22.346], [4.264, 3.06, 16.717], [8.084, 4.207, 22.067], [3.884, 1.024, 18.021], [3.154, 5.956, 23.872], [5.589, 7.714, 19.761], [6.971, 9.458, 22.345], [6.713, 4.184, 18.046], [8.255, 6.028, 14.701], [7.603, 2.39, 18.366], [6.636, 2.626, 20.156], [4.301, 7.701, 23.436], [1.716, 5.951, 22.349], [8.405, 9.457, 23.873], [0.466, 7.648, 19.523], [0.343, 5.958, 23.82], [6.969, 2.458, 22.352], [2.557, 2.343, 15.851], [8.863, 8.73, 16.543], [9.821, 9.439, 19.498], [7.533, 0.264, 18.156], [6.75, 6.046, 20.246], [5.238, 10.065, 15.661], [4.498, 9.491, 19.461], [9.432, 2.501, 19.586], [8.405, 2.456, 23.88], [5.592, 5.955, 23.813], [0.345, 2.453, 23.823], [2.833, 4.203, 22.064], [10.161, 6.62, 16.116], [8.273, 3.684, 13.602], [7.987, 0.874, 14.092], [5.12, 2.625, 11.941], [4.579, 9.366, 13.839], [8.864, 2.679, 16.731], [9.568, 1.971, 12.894], [3.857, 5.052, 16.518], [5.746, 5.971, 15.345], [6.065, 1.858, 17.001], [9.266, 9.912, 14.877], [2.738, 5.558, 18.183], [5.188, 7.456, 13.999], [3.574, 0.698, 12.821], [0.041, 8.33, 14.309], [2.496, 9.279, 14.44], [2.053, 1.065, 14.213], [7.288, 2.537, 15.132], [5.276, 5.387, 11.838], [4.311, 6.198, 19.419]]}, "structure_after_r2SCAN": {"cell_angstrom": [10.5, 10.5, 29.0], "elements": "Si Si O O O O O Si O O Si O O O Si O O O Si O O Si Si O O O O Si O O O O Si O Si O Si O Si O O O O O Si O Si Si Si O O Si Si O O O O O O Si O O O O O Si O Si Si O Si O O O O Hf O Hf Hf Hf O O O O O O Hf Hf Hf O O O Hf Hf Hf O O O O O Hf O O O O Hf Hf O O Hf O Hf O O O Hf Hf O O O Hf Hf O O Hf O Hf Hf O Hf O Hf O O O O O O O O O O O O Pm O O O Lu O Lu O Pm O Lu Lu O O O O Lu Lu O O", "tags": "00011101010000001100100100011011000111101101111110000000010110110001011022212212211211211212211211212222111122221212121212111122212211111111222211111111111111111111", "positions_angstrom": [[7.484, 8.54, 6.084], [7.099, 0.85, 6.072], [1.597, 6.34, 5.742], [5.449, 10.243, 11.757], [7.674, 5.964, 12.006], [8.107, 9.376, 11.434], [4.735, 9.194, 8.75], [1.466, 7.842, 10.87], [6.748, 2.186, 5.206], [10.21, 0.164, 12.02], [2.865, 2.581, 6.209], [6.34, 3.605, 7.317], [8.898, 7.745, 6.131], [1.711, 3.65, 5.772], [1.023, 4.974, 6.383], [5.766, 0.5, 6.972], [2.963, 4.349, 12.666], [6.156, 7.77, 10.808], [5.43, 6.338, 5.848], [4.28, 2.982, 5.569], [5.182, 3.6, 14.939], [6.027, 9.98, 8.223], [9.657, 0.68, 7.903], [9.276, 2.711, 10.964], [5.428, 6.012, 7.463], [2.886, 7.628, 7.698], [1.308, 4.886, 7.985], [4.191, 4.077, 11.672], [1.477, 6.378, 10.197], [9.919, 5.189, 6.191], [6.688, 10.414, 9.615], [10.035, 5.419, 12.934], [6.574, 5.019, 8.099], [10.076, 2.051, 8.697], [5.82, 3.424, 5.776], [1.478, 2.817, 10.077], [6.589, 9.37, 10.882], [1.564, 6.55, 14.682], [1.41, 7.978, 13.927], [6.456, 7.503, 5.418], [3.727, 1.309, 10.085], [10.028, 4.674, 9.666], [7.07, 8.876, 7.632], [1.956, 7.748, 12.399], [6.387, 6.12, 11.054], [6.516, 5.21, 9.698], [8.441, 5.268, 13.265], [4.406, 1.124, 11.562], [9.605, 9.762, 10.818], [3.097, 2.569, 7.808], [2.08, 8.963, 5.612], [1.762, 10.338, 6.443], [2.645, 7.499, 6.094], [8.332, 1.097, 7.092], [2.472, 10.2, 7.886], [7.482, 9.965, 5.272], [10.321, 6.966, 8.142], [2.557, 8.761, 10.103], [4.007, 6.961, 5.404], [0.517, 5.78, 9.06], [0.776, 2.748, 13.236], [2.395, 1.121, 5.688], [9.502, 10.185, 9.22], [3.788, 3.914, 10.084], [0.201, 0.15, 6.772], [9.241, 6.435, 7.021], [7.943, 5.784, 7.712], [10.354, 3.075, 9.879], [3.154, 8.936, 8.62], [10.467, 8.389, 10.77], [2.968, 2.658, 9.442], [5.884, 4.93, 5.12], [5.192, 4.182, 21.589], [5.194, 7.683, 21.582], [7.719, 0.689, 21.783], [7.844, 8.768, 18.126], [7.716, 7.687, 21.78], [3.935, 0.683, 23.166], [-0.266, 0.694, 19.41], [9.185, 4.185, 23.178], [2.465, 7.68, 21.773], [0.428, 1.139, 17.704], [5.908, 8.206, 17.576], [-0.056, 0.696, 21.585], [1.254, 2.288, 19.988], [0.91, 5.783, 19.899], [3.936, 4.181, 23.172], [1.203, 4.647, 13.661], [0.115, 2.542, 16.25], [5.225, 2.435, 23.546], [0.744, 4.008, 17.775], [-0.059, 4.183, 21.595], [9.185, 7.686, 23.167], [5.209, 10.356, 17.268], [0.044, 3.844, 19.536], [2.786, 2.429, 23.601], [1.124, 7.296, 17.628], [1.421, 9.801, 19.843], [-0.023, 9.438, 23.529], [3.646, 3.598, 18.498], [1.353, 9.434, 22.062], [-0.057, 7.682, 21.584], [2.469, 0.686, 21.776], [2.786, 9.431, 23.587], [9.019, 6.978, 18.345], [3.023, 0.505, 19.532], [5.264, 4.402, 19.401], [6.747, 9.014, 19.948], [8.035, 5.941, 23.6], [9.188, 0.687, 23.169], [5.196, 0.693, 21.587], [1.349, 2.433, 22.075], [0.165, 4.39, 15.38], [5.224, 9.434, 23.534], [-0.203, 0.953, 14.93], [6.601, 5.935, 22.071], [3.951, 3.044, 16.48], [7.716, 4.186, 21.792], [3.544, 1.011, 17.745], [2.786, 5.936, 23.597], [5.236, 7.707, 19.482], [6.604, 9.438, 22.07], [6.388, 4.188, 17.771], [8.0, 5.998, 14.675], [7.274, 2.366, 18.107], [6.306, 2.619, 19.894], [3.934, 7.68, 23.161], [1.349, 5.93, 22.074], [8.038, 9.436, 23.598], [0.116, 7.624, 19.245], [-0.025, 5.938, 23.546], [6.601, 2.437, 22.077], [2.248, 2.349, 15.603], [8.565, 8.73, 16.256], [9.467, 9.392, 19.218], [7.208, 0.241, 17.906], [6.408, 6.038, 19.978], [4.978, 10.107, 15.419], [4.145, 9.491, 19.198], [9.077, 2.462, 19.332], [8.037, 2.436, 23.605], [5.225, 5.934, 23.538], [-0.023, 2.433, 23.548], [2.465, 4.182, 21.789], [9.91, 6.675, 15.901], [8.043, 3.698, 13.51], [7.678, 0.854, 13.823], [4.97, 2.606, 11.986], [4.319, 9.236, 13.673], [8.542, 2.633, 16.488], [9.323, 2.006, 12.81], [3.596, 5.053, 16.31], [5.559, 5.876, 15.329], [5.728, 1.849, 16.791], [8.966, 9.846, 14.528], [2.393, 5.526, 17.919], [4.979, 7.372, 13.988], [3.368, 0.621, 12.676], [-0.172, 8.27, 14.131], [2.255, 9.277, 14.416], [1.769, 1.006, 13.987], [6.945, 2.461, 14.902], [5.166, 5.37, 11.819], [3.965, 6.178, 19.159]]}, "notes_on_the_results": {"known_limit": "Where our DFT code holds a lanthanide's 4f shell in the core, it uses pslibrary's PAW files with an added f projector. That projector was set by agreement with VASP, so a repeat in VASP isn't wholly independent. "}, "run_times": ["melt and quench of 2 cells with the learned potential PET-MAD, 64 runs (164 atoms): 2,552 to 5,030 s each on 4 vCPUs (AMD EPYC, Intel Xeon).", "r²SCAN relaxation in our DFT code, 128 runs (164 atoms): 147 to 1,136 s each on 16 vCPUs (AMD EPYC, Intel Xeon).", "HSE06 single point in our DFT code, 4 runs (164 atoms): 464 to 1,301 s each on 16 vCPUs (AMD EPYC, Intel Xeon)."]}